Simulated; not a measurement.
{"formula": "GaAlAs2", "space_group": "P-4m2", "property": "a dopant's or impurity's charge states, levels and formation energy", "of": {"defect": "Ti on Al's site"}, "series": ["Guests on Al's site in GaAlAs2 (P-4m2)", "Ti on Al's site in different crystals"], "results": {"r²SCAN": {"method": {"name": "r²SCAN supercell at one k-point, searched from several starting structures in PBEsol, corrected for its size, and set against HSE06's band edges, with the energies of the states that are stable or nearly so from a larger supercell of 96 atoms at four k-points", "program": "VASP 6.6.1 for the supercells and the alignment of the band edges, and our DFT code for the host's permittivities, gap in HSE06 and competing phases, with our own scripts for the search, the relaxations and the size correction", "known_error": "As it's run here, against 45 measured levels of 3d metals on a site (19 in Si or Ge), this method was 0.21 eV off on average, or 17% of the gap (101% at worst), and mostly too high, where guessing mid-gap is 24% off. Any that it didn't find in the gap (8) count as at its edge. That missed our pass mark, since it often mistook the change from one guest to another. As it's run here, 30 levels of 3d metals were 0.19 eV from measured ones on average, or 22% of their mean depth, and mostly too high. Any that it didn't find in the gap (1) count as at its edge. The tests of the method as it's run here weren't blind: the calculation, and our rules for which values count, were refined after results on those cases had been seen, though nothing was fitted to them. With earlier builds and no larger supercell, a blind test passed our mark on 28 levels of Ti to Cu, nearly all in tetrahedral semiconductors, whose depths were 0.18 eV from measured ones on average (21% of the mean depth), though both in gaps of over 3.5 eV were 0.8 eV too high. Formation energies were checked only for 8 interstitial 3d metals in Si, and were 0.43 eV (16%) from measured ones on average, and mostly too low.", "formation_energies": "They are VASP's, all lowered by 0.04 eV, which is our DFT code's difference from it on single points at a charge of 0, each with its own elements. That is because VASP's PAW files here are lighter."}, "values": {"host_band_gap_in_HSE06_eV": 1.85, "stable_charges": [1, 0, -1], "transition_levels": [{"charges": "+1/0", "above_valence_band_eV": 0.76, "below_conduction_band_eV": 1.08}, {"charges": "0/-1", "above_valence_band_eV": 1.49, "below_conduction_band_eV": 0.36}], "formation_energy_with_fermi_level_at_valence_band_top_eV": {"+1": 0.91, "0": 1.67, "-1": 3.16, "-2": 5.82}, "formation_energy_with_fermi_level_in_mid_gap_eV": 1.67, "growth_for_these_energies": {"favours_the_defect": "most", "chemical_potentials_from_elements_at_0_K_eV": {"Ti": -1.32, "Al": -0.44}, "in_equilibrium_with": ["solid AlAs from the Materials Project", "solid TiAs from the Materials Project"]}, "unpaired_electrons": {"+1": 0, "0": 1, "-1": 2}, "capture_of_a_carrier": {"check_of_the_relaxation_energy": {"method": "r²SCAN in VASP, on its own structures, corrected for each cell's size", "in_the_first_supercell_at_one_k_point_eV": 0.11, "in_96_atoms_with_four_k_points_eV": 0.11}, "charge_before": 1, "captures": "electron", "zero_phonon_line_eV": 1.08, "relaxation_energy_eV": 0.11, "mean_phonon_energy_meV": 29, "huang_rhys_factor": 3.9, "classical_barrier_to_nonradiative_capture_eV": 2.07, "emission_peak_if_radiative_eV": 0.97, "emission_width_at_300_K_eV": 0.19}}, "bader_charges": {"method": "Bader's partition of r²SCAN's density in our DFT code, on VASP's structures and spins, in units of e. They are usually much smaller than formal charges.", "by_the_cell's_charge": {"+1": {"guest": 1.56, "atom_that_it_replaces": 2.11, "nearest_neighbours": [{"element": "As", "count": 4, "mean_charge": -1.24, "in_the_perfect_crystal": -1.45}]}, "0": {"guest": 1.46, "atom_that_it_replaces": 2.11, "nearest_neighbours": [{"element": "As", "count": 4, "mean_charge": -1.28, "in_the_perfect_crystal": -1.45}]}, "−1": {"guest": 1.29, "atom_that_it_replaces": 2.11, "nearest_neighbours": [{"element": "As", "count": 4, "mean_charge": -1.32, "in_the_perfect_crystal": -1.45}]}}}, "second_code": {"method": "Our DFT code repeated the stable states in r²SCAN as single points on VASP's structures and spins, with its own PAW files and its own energies of the elements. It then searched each for a lower electronic state, with the spin free and the atoms held. The structures, the band edges, any change in a larger supercell and any hydrogen-like estimate are taken from the first calculation, so those aren't checked.", "levels_above_valence_band": {"(+1/0)": {"VASP_eV": 0.76, "dft_eV": 0.73, "difference_as_percent_of_the_gap": -1.6}, "(0/−1)": {"VASP_eV": 1.49, "dft_eV": 1.49, "difference_as_percent_of_the_gap": -0.1}}, "formation_energy_from_the_elements_in_mid_gap": {"VASP_eV": 0.82, "dft_eV": 0.79, "difference_as_percent": -4.6}, "search_by_charge": {"+1": "It found no state more than 0.05 eV lower.", "0": "It found no state more than 0.05 eV lower.", "−1": "It found no state more than 0.05 eV lower."}}, "g0w0": {"method": "Our DFT code ran G₀W₀ from r²SCAN, without spin–orbit coupling, on the host's own cell, with a k-mesh of 4×4×3, and on the defect's closed shells, with the supercell's 48 sites and one k-point. A closed shell's quasiparticle gives the level with the atoms held, and our own code corrects that for the cell's size, taking its charge as a point. VASP's energy of the relaxation that follows is added where an electron leaves, and subtracted where one arrives. A level that takes several electrons at once is the mean of its steps. These levels weren't converged in the cell's size or checked against measurements, and a d or f level can depend strongly on the functional from which G₀W₀ starts.", "host's_gap_eV": 2.04, "levels": {"(+1/0)": {"r²SCAN's_level_as_percent_of_HSE06's_gap": 41, "G₀W₀'s_level_above_its_valence_band_eV": 0.97, "as_percent_of_its_gap": 47, "steps": [{"from_charge": 1, "to_charge": 0, "G₀W₀'s_level_with_the_atoms_held_eV": 1.1, "r²SCAN's_relaxation_energy_eV": 0.11, "change_in_a_larger_supercell_eV": -0.02}]}}}}, "HSE06": {"method": {"name": "HSE06 supercell at one k-point, with the atoms relaxed from where r²SCAN left them after a search in PBEsol, and corrected for its size, with r²SCAN's changes of energy in a larger supercell of 96 atoms at four k-points", "program": "Our DFT code, after the semilocal runs in VASP 6.6.1, with our own scripts for the search, the relaxations and the size correction", "known_error": "As it's run here, against 45 measured levels of 3d metals on a site (19 in Si or Ge), this method was 0.18 eV off on average, or 16% of the gap (101% at worst), where guessing mid-gap is 24% off. Any that it didn't find in the gap (7) count as at its edge. That missed our pass mark, since it often mistook the change from one guest to another. As it's run here, 30 levels of 3d metals were 0.18 eV from measured ones on average, or 21% of their mean depth. Any that it didn't find in the gap (5) count as at its edge. The tests of the method as it's run here weren't blind: the calculation, and our rules for which values count, were refined after results on those cases had been seen, though nothing was fitted to them."}, "values": {"host_band_gap_eV": 1.85, "stable_charges": [1, 0, -1], "transition_levels": [{"charges": "+1/0", "above_valence_band_eV": 0.47, "below_conduction_band_eV": 1.37}, {"charges": "0/-1", "above_valence_band_eV": 1.45, "below_conduction_band_eV": 0.4}]}}, "DD-RSH-CAM": {"method": {"name": "DD-RSH-CAM supercell at one k-point, with the atoms relaxed from where r²SCAN left them after a search in PBEsol, and corrected for its size, with r²SCAN's changes of energy in a larger supercell of 96 atoms at four k-points", "program": "Our DFT code, after the semilocal runs in VASP 6.6.1, with our own scripts for the search, the relaxations and the size correction", "known_error": "As it's run here, against 42 measured levels of 3d metals on a site (19 in Si or Ge), this method was 0.23 eV off on average, or 19% of the gap (89% at worst), where guessing mid-gap is 24% off. Any that it didn't find in the gap (7) count as at its edge. That missed our pass mark, since it often mistook the change from one guest to another. It gave no value for 3 more. As it's run here, 27 levels of 3d metals were 0.44 eV from measured ones on average, or 51% of their mean depth. We count that as a miss. Any that it didn't find in the gap (7) count as at its edge. It gave no value for 3 more, which may be the harder ones. The tests of the method as it's run here weren't blind: the calculation, and our rules for which values count, were refined after results on those cases had been seen, though nothing was fitted to them."}, "values": {"host_band_gap_eV": 2.01, "stable_charges": [1, 0, -1], "transition_levels": [{"charges": "+1/0", "above_valence_band_eV": 0.34, "below_conduction_band_eV": 1.67}, {"charges": "0/-1", "above_valence_band_eV": 1.42, "below_conduction_band_eV": 0.6}], "capture_of_a_carrier": {"check_of_the_relaxation_energy": {"method": "r²SCAN in VASP, on its own structures, corrected for each cell's size", "in_the_first_supercell_at_one_k_point_eV": 0.09, "in_96_atoms_with_four_k_points_eV": 0.09}, "charge_before": -1, "captures": "hole", "zero_phonon_line_eV": 1.42, "relaxation_energy_eV": 0.13, "mean_phonon_energy_meV": 31, "huang_rhys_factor": 4.2, "classical_barrier_to_nonradiative_capture_eV": 3.22, "emission_peak_if_radiative_eV": 1.29, "emission_width_at_300_K_eV": 0.2}}}}, "formation_energy_from_the_elements_in_mid_gap": {"about": "The guest comes from its element at 0 K, and any atom that it replaces returns to its own, so no compound limits their chemical potentials. The Fermi level is in the middle of HSE06's gap, and each method has its own lowest charge there. The elements have r²SCAN's structures and magnetic orders in each method, but for weak moments and moves worth under 0.05 eV, and any change that r²SCAN found in a larger supercell is added in each. Unless it's noted otherwise, the r²SCAN and rev-vdW-DF2 values are VASP's, shifted by our DFT code's difference from it on single points in r²SCAN. The HSE06 value comes from the same code and supercells as its levels, with no dispersion forces. The rev-vdW-DF2 value comes from single points in VASP on r²SCAN's structures and spins, at each charge within 0.5 eV of the lowest in r²SCAN. HSE06's and rev-vdW-DF2's formation energies haven't been checked against measurements. HSE06's value rests on elemental Ti, and a hybrid is poorly suited to a metal with partly filled d bands.", "r²SCAN": {"program": "VASP, shifted towards our DFT code", "charge": 0, "energy_eV": 0.79}, "HSE06": {"program": "our DFT code", "charge": 0, "energy_eV": 0.64, "by_charge_with_fermi_level_at_valence_band_top_eV": {"+1": 0.16, "0": 0.64, "−1": 2.09}}, "rev-vdW-DF2": {"program": "VASP, shifted towards our DFT code", "charge": 0, "energy_eV": 1.07}, "agreement": {"on_the_sign": "they agree", "spread_eV": 0.43, "spread_as_percent_of_the_mean_size": 52}}, "explaining_quantities": {"about": "These are for the first supercell, and the charges that came out stable, except those whose energy is only an estimate. Each functional relaxes from the last one's structure, and stops once it's predicted to gain under 8 meV more (16 in r²SCAN, after its first step), so distances may be a few hundredths of an Å off its own minimum, or still the last one's. One k-point can split bonds that should be equal, by as much as 6% for a soft centre in a narrow gap, and so a splitting of that size doesn't show a real distortion. A guest's move off its site may be false too. Orbitals are Kohn–Sham ones at the supercell's one k-point, which misses the band edges, and count from that functional's own valence-band top with no correction for the cell's charge, so they aren't transition levels. The nearest atoms needn't all be bonded.", "host_band_edges_on_r²SCAN's_structure_with_the_mean_potentials_aligned": {"r²SCAN": {"valence_band_top_eV": 0.0, "conduction_band_bottom_eV": 1.45}, "HSE06": {"valence_band_top_eV": -0.2, "conduction_band_bottom_eV": 1.65}}, "host_static_permittivity_in_r²SCAN_principal_values": [11.8, 11.8, 11.8], "r²SCAN": {"moments_and_shares": "within VASP's atomic spheres", "nearest_atoms_of_the_replaced_atom_Å": {"As": [2.45, 2.45, 2.46, 2.45]}, "by_charge": {"+1": {"nearest_atoms_Å": {"As": [2.48, 2.48, 2.48, 2.48]}, "guest_off_its_site_Å": 0.02, "largest_move_of_a_host_atom_Å": 0.05, "the_cell's_moment_μB": 0, "highest_filled_orbital": {"eV": -0.29, "percent_on_the_guest": 6}, "lowest_empty_orbital": {"eV": 0.93, "percent_on_the_guest": 80}}, "0": {"nearest_atoms_Å": {"As": [2.51, 2.51, 2.51, 2.52]}, "guest_off_its_site_Å": 0.03, "largest_move_of_a_host_atom_Å": 0.09, "the_cell's_moment_μB": 1, "moment_on_the_guest_μB": 0.85, "highest_filled_orbital": {"eV": 0.62, "percent_on_the_guest": 80}, "lowest_empty_orbital": {"eV": 1.22, "percent_on_the_guest": 84}}, "-1": {"nearest_atoms_Å": {"As": [2.53, 2.53, 2.53, 2.53]}, "guest_off_its_site_Å": 0.01, "largest_move_of_a_host_atom_Å": 0.08, "the_cell's_moment_μB": 2, "moment_on_the_guest_μB": 1.41, "highest_filled_orbital": {"eV": 1.23, "percent_on_the_guest": 84}, "lowest_empty_orbital": {"eV": 2.11, "percent_on_the_guest": 12}}}}, "HSE06": {"moments_and_shares": "Hirshfeld's and Voronoi's, in our DFT code", "nearest_atoms_of_the_replaced_atom_Å": {"As": [2.45, 2.45, 2.46, 2.45]}, "by_charge": {"+1": {"no_atom_moved_in_this_functional": true, "nearest_atoms_Å": {"As": [2.48, 2.48, 2.48, 2.48]}, "guest_off_its_site_Å": 0.02, "largest_move_of_a_host_atom_Å": 0.05, "the_cell's_moment_μB": 0, "highest_filled_orbital": {"eV": -0.33, "percent_on_the_guest": 4}, "lowest_empty_orbital": {"eV": 1.49, "percent_on_the_guest": 60}}, "0": {"no_atom_moved_in_this_functional": true, "nearest_atoms_Å": {"As": [2.51, 2.51, 2.51, 2.52]}, "guest_off_its_site_Å": 0.03, "largest_move_of_a_host_atom_Å": 0.09, "the_cell's_moment_μB": 1, "moment_on_the_guest_μB": 0.92, "highest_filled_orbital": {"eV": -0.09, "percent_on_the_guest": 47}, "lowest_empty_orbital": {"eV": 1.95, "percent_on_the_guest": 58}}, "-1": {"nearest_atoms_Å": {"As": [2.54, 2.54, 2.54, 2.55]}, "guest_off_its_site_Å": 0.01, "largest_move_of_a_host_atom_Å": 0.1, "the_cell's_moment_μB": 2, "moment_on_the_guest_μB": 1.6, "highest_filled_orbital": {"eV": 0.78, "percent_on_the_guest": 69}, "lowest_empty_orbital": {"eV": 2.49, "percent_on_the_guest": 3}}}}, "DD-RSH-CAM": {"moments_and_shares": "Hirshfeld's and Voronoi's, in our DFT code", "nearest_atoms_of_the_replaced_atom_Å": {"As": [2.45, 2.45, 2.45, 2.45]}, "by_charge": {"+1": {"nearest_atoms_Å": {"As": [2.46, 2.46, 2.46, 2.46]}, "guest_off_its_site_Å": 0.02, "largest_move_of_a_host_atom_Å": 0.04, "the_cell's_moment_μB": 0, "highest_filled_orbital": {"eV": -0.33, "percent_on_the_guest": 4}, "lowest_empty_orbital": {"eV": 1.74, "percent_on_the_guest": 53}}, "0": {"nearest_atoms_Å": {"As": [2.52, 2.52, 2.53, 2.53]}, "guest_off_its_site_Å": 0.02, "largest_move_of_a_host_atom_Å": 0.1, "the_cell's_moment_μB": 1, "moment_on_the_guest_μB": 0.95, "highest_filled_orbital": {"eV": -0.24, "percent_on_the_guest": 3}, "lowest_empty_orbital": {"eV": 2.14, "percent_on_the_guest": 49}}, "-1": {"nearest_atoms_Å": {"As": [2.56, 2.56, 2.56, 2.56]}, "guest_off_its_site_Å": 0.01, "largest_move_of_a_host_atom_Å": 0.12, "the_cell's_moment_μB": 2, "moment_on_the_guest_μB": 1.67, "highest_filled_orbital": {"eV": 0.38, "percent_on_the_guest": 66}, "lowest_empty_orbital": {"eV": 2.58, "percent_on_the_guest": 3}}}}}, "structure": {"host": {"relaxed_in": "r²SCAN", "relaxed_by": "our DFT code", "cell": {"a": 4.014, "c": 5.669}, "sites": [["Ga", "1a", 0, 0, 0], ["Al", "1c", 0.5, 0.5, 0.5], ["As", "2g", 0, 0.5, 0.2507]], "starting_structure": "an ordered model of a disordered alloy, made by putting other elements into a structure from the Materials Project or the Crystallography Open Database and relaxing it with the learned potential PET-OMat"}, "defect_in_r²SCAN": {"supercell_vectors_Å": [[-4.014, -8.028, -5.669], [4.014, -8.028, 5.669], [-8.028, 4.014, 5.669]], "the_16_nearest_atoms_from_the_guest_by_charge_Å": {"+1": [["As", 2.01, -0.01, -1.44], ["As", 0.0, -2.04, 1.41], ["As", 0.0, 2.04, 1.41], ["As", -2.02, -0.01, -1.44], ["Ga", 2.04, 2.0, 2.83], ["Al", 4.03, -0.01, 0.0], ["Ga", -2.04, 2.0, 2.84], ["Ga", 2.04, -2.01, 2.83], ["Al", 0.01, 4.03, -0.04], ["Al", -4.03, -0.01, 0.0], ["Ga", -2.04, -2.01, 2.84], ["Al", 0.01, -4.04, -0.04], ["Ga", 2.01, 2.03, -2.87], ["Ga", -2.0, 2.03, -2.88], ["Ga", 2.0, -2.05, -2.87], ["Ga", -2.0, -2.04, -2.88]], "0": [["As", 0.01, 2.05, 1.45], ["As", 0.01, -2.05, 1.45], ["As", -2.03, -0.01, -1.48], ["As", 2.03, -0.02, -1.49], ["Al", 0.01, 4.0, -0.03], ["Al", 4.0, -0.01, -0.02], ["Al", -4.01, -0.02, -0.03], ["Al", 0.01, -4.02, -0.02], ["Ga", -2.02, 2.02, 2.84], ["Ga", -2.02, -2.03, 2.84], ["Ga", 2.03, 2.02, 2.84], ["Ga", 2.03, -2.03, 2.84], ["Ga", -2.01, 2.01, -2.88], ["Ga", 2.02, 2.0, -2.89], ["Ga", -2.01, -2.03, -2.88], ["Ga", 2.02, -2.03, -2.88]], "-1": [["As", 0.01, 2.07, 1.46], ["As", 0.0, -2.07, 1.46], ["As", -2.06, -0.02, -1.47], ["As", 2.06, -0.01, -1.47], ["Al", 0.0, 4.01, 0.01], ["Al", 0.01, -4.01, 0.01], ["Al", 4.02, 0.0, -0.01], ["Ga", -1.99, 2.03, 2.84], ["Al", -4.02, -0.01, -0.04], ["Ga", -2.03, 1.99, -2.85], ["Ga", -2.0, -2.03, 2.85], ["Ga", 2.0, -2.05, 2.85], ["Ga", 2.01, 2.04, 2.85], ["Ga", 2.03, 1.99, -2.87], ["Ga", -2.03, -2.01, -2.86], ["Ga", 2.04, -2.01, -2.86]]}}}, "notes": {"on all the methods": ["Charges from +1 to −3 were calculated, in a supercell of 48 atoms whose images lie 10.6 Å apart. There, at one mean-value k-point, away from Γ, VASP relaxed 33 defect structures with PBEsol, and then, with r²SCAN, the best at each charge that the defect held. A relaxation stops, often at its first step in the second functional, once it is predicted to gain under 4 meV more in the first or 8 meV in the second (16 after its first step), and that gain is counted. One that runs out of steps may have up to 50 meV left. The size correction (after Kumagai and Oba) uses a static permittivity of 11.8. Of the structures in PBEsol, 12 began from random distortions, at charges of +1, 0 and −1. Where PBEsol left other forms near the best there, the lowest few were relaxed in r²SCAN too. That stage found no clearly lower state that is counted.", "Only the nearest neighbours are listed, so longer bonds may be left out.", "Every value leaves out spin–orbit coupling, which in r²SCAN narrows the host's gap by 0.10 eV (7%).", "The host was relaxed with its symmetry kept. On a coarser k-mesh that both codes took, VASP's gap with the supercell's PAW files differs from our DFT code's in HSE06 by −0.003 eV (−0.2%), and in DD-RSH-CAM by −0.003 eV (−0.2%).", "DD-RSH-CAM's share of exact exchange comes from the electronic permittivity in r²SCAN, and wasn't made self-consistent. Fitted to the screening in the random-phase approximation on r²SCAN's bands, its inverse range is 1.20 Å⁻¹.", "The search can still miss a lower structure. In 91 settled defects of a random sample, twelve further random starting structures at each charge that they held lowered the least energy at some Fermi level by over 0.1 eV in 11, in r²SCAN's first supercell. The median of those falls was 0.4 eV (17% of the gap), and the largest 1.9 eV. Counting unstable charges too, 27 of 424 states fell by over 0.1 eV. This record's values include no such further random structures.", "To scale any error here, 0.1 eV is 5.4% of this crystal's gap in HSE06. The tests and other runs of ours that the methods' notes cite mostly used earlier builds of the programs."], "on r²SCAN": ["Aligned by the mean electrostatic potential, HSE06's valence-band top lies 0.20 eV below r²SCAN's, and its conduction-band bottom 0.19 eV above r²SCAN's, whose gap is 1.45 eV with the supercell's settings. Unless it is said below, a deep level stays put while those edges move, so its depth changes by that edge's shift.", "With r²SCAN, VASP also relaxed the states that are stable or nearly so in a larger supercell, of 96 atoms whose images lie 13.9 Å apart, and corrected them likewise. That changed their energies by +0.08 eV at +1, +0.06 eV at 0 and +0.05 eV at −1. In that cell they and the perfect crystal were last relaxed with four k-points in place of one, which by itself changed their energies by up to 0.06 eV. The results include those changes, while the structures and the relaxation that follows a capture are the first cell's. Any other charge takes the change of the nearest one that was repeated. Counting from the valence-band top, the first cell alone gave (+1/0) at 0.78 eV; (0/−1) at 1.50 eV.", "At a charge of +1, it has 4 As at 2.48 Å, where Al had 4 As at 2.45 Å. At a charge of 0, with one unpaired electron and 85% of the atoms' spin on one Ti, it has 4 As at 2.51 Å, where Al had 4 As at 2.45 Å. At a charge of −1, with two unpaired electrons and 85% of the atoms' spin on one Ti, it has 4 As at 2.53 Å, where Al had 4 As at 2.45 Å.", "These energies put the crystal 4 meV per atom above its competing phases of other formulas, which is within the functional's error, so it is taken as level with them, which narrows the chemical potentials' range or fixes them.", "At a charge of +1 the defect can capture an electron from the conduction-band bottom, which frees 1.08 eV. The atoms then move, by 1.2 amu^½ Å in mass-weighted distance, and give 0.11 eV to phonons, so the emission peaks at 0.97 eV. Of that relaxation, 0.03 eV is the correction for the cell's size, mostly for the ions' polarisation beyond it. The motion and its forces are only those within the cell. By the forces that set off that motion, the phonons' mean energy is 29 meV, and so the Huang–Rhys factor is 3.9. That makes the band 0.14 eV wide at half its height in the cold, and 0.19 eV at 300 K. The two states' parabolas cross 2.1 eV up, which is the classical barrier to capture without light. Any error in HSE06's gap passes into these energies. Stiff modes rule the phonons' mean energy, so the Huang–Rhys factor is a lower bound. This isn't the light of a transition within Ti's own d or f shells, which wasn't calculated. In our tests of an earlier version of this method in GaN, emission peaks were 0.15 to 0.9 eV too low, or 4 to 26% of its gap.", "Where Ti has a partly filled d or f shell, its levels are less sure, since r²SCAN misplaces such a shell.", "With the Fermi level at the valence-band top, the formation energy is 8.88 eV at a charge of −3. By these runs that charge is never stable, and in a larger cell the defect may not keep it.", "The chemical potentials rest on energies at 0 K in r²SCAN, by our DFT code, of the elements, the host and any competing phases, each relaxed within its symmetry and searched for lower magnetic states in small cells. Those phases were picked from lists of known and predicted crystals by earlier calculations and learned potentials' estimates, so one may have been missed. Unmeasured cells that seem to be only the host with a little of the guest weren't counted.", "The formation energy depends only on the difference between the two chemical potentials, and other pairs may give the same."], "on HSE06": ["Our DFT code then relaxed the perfect cell and five of the defect's structures in HSE06, on the same lattice. The perfect cell's atoms hardly moved. The valence-band top and the gap of 1.85 eV are HSE06's by our DFT code for the crystal's own cell, whose atoms were relaxed likewise, but on a k-mesh and with its symmetry kept. That hardly changed the gap.", "At each structure's end our DFT code searched for a lower electronic state, with the net spin free. The atoms were held in that search, so it can miss a state that is lower only once they have moved. At a charge of −3 it found a state 0.52 eV lower, with a net moment of 0.0 μB, which isn't counted, since a carrier is in a band or a wide orbital there, which gains too much by exchange with itself in so small a cell.", "With r²SCAN, VASP also relaxed the states that are stable or nearly so in a larger supercell, of 96 atoms whose images lie 13.9 Å apart, and corrected them likewise. That changed their energies by +0.08 eV at +1, +0.06 eV at 0 and +0.05 eV at −1. In that cell they and the perfect crystal were last relaxed with four k-points in place of one, which by itself changed their energies by up to 0.06 eV. HSE06 wasn't run in that cell, and its energies at those charges are given the same changes. Any other charge takes the change of the nearest one that was repeated.", "Counting from the valence-band top, the study from r²SCAN's energies, in the same gap, has (+1/0) at 0.76 eV; (0/−1) at 1.49 eV.", "At a charge of +1, it has 4 As at 2.48 Å, where Al had 4 As at 2.45 Å. At a charge of 0, with one unpaired electron and 90% of the atoms' spin on one Ti, it has 4 As at 2.51 Å, where Al had 4 As at 2.45 Å. At a charge of −1, with two unpaired electrons and 80% of the atoms' spin on one Ti, it has 4 As at 2.54 Å, where Al had 4 As at 2.45 Å.", "The defect's own relaxation in HSE06 gained 0.00 eV at +1, 0.00 eV at 0, 0.01 eV at −1, 0.04 eV at −2 and 0.02 eV at −3.", "Of that relaxation, 0.03 eV is the correction for the cell's size, mostly for the ions' polarisation beyond it. The motion and its forces are only those within the cell. By the forces that set off that motion, the phonons' mean energy is 30 meV, and so the Huang–Rhys factor is 4.4. That makes the band 0.15 eV wide at half its height in the cold, and 0.20 eV at 300 K. The two states' parabolas cross 2.9 eV up, which is the classical barrier to capture without light. Any error in HSE06's gap passes into these energies. Stiff modes rule the phonons' mean energy, so the Huang–Rhys factor is a lower bound. This isn't the light of a transition within Ti's own d or f shells, which wasn't calculated. This hybrid's light, as it's calculated here, wasn't checked against measurement.", "Where Ti has a partly filled d or f shell, its levels are less sure, since its starting structures and spins come from semilocal functionals, and a hybrid too can misplace such a shell."], "on DD-RSH-CAM": ["Our DFT code then relaxed the perfect cell and five of the defect's structures in DD-RSH-CAM, on the same lattice. The perfect cell's atoms moved by up to 0.01 Å, which gained 0.01 eV, and the defect's structures were given the same moves beforehand. The valence-band top and the gap of 2.01 eV are DD-RSH-CAM's by our DFT code for the crystal's own cell, whose atoms were relaxed likewise, but on a k-mesh and with its symmetry kept. That narrowed the gap by 0.01 eV. DD-RSH-CAM's share of exact exchange falls from 100% at short range to 10% at long range, which is the inverse of the crystal's electronic permittivity, and is half way between at 0.4 Å.", "At each structure's end our DFT code searched for a lower electronic state, with the net spin free. The atoms were held in that search, so it can miss a state that is lower only once they have moved. At a charge of −3 it found a state 0.80 eV lower, with a net moment of 2.0 μB, which isn't counted, since a carrier is in a band or a wide orbital there, which gains too much by exchange with itself in so small a cell.", "With r²SCAN, VASP also relaxed the states that are stable or nearly so in a larger supercell, of 96 atoms whose images lie 13.9 Å apart, and corrected them likewise. That changed their energies by +0.08 eV at +1, +0.06 eV at 0 and +0.05 eV at −1. In that cell they and the perfect crystal were last relaxed with four k-points in place of one, which by itself changed their energies by up to 0.06 eV. DD-RSH-CAM wasn't run in that cell, and its energies at those charges are given the same changes. Any other charge takes the change of the nearest one that was repeated.", "As the Fermi level rises through the gap, the defect's charge goes from +1 to 0, then −1. (+1/0) lies 0.34 eV above the valence-band top and 1.67 eV below the conduction-band bottom. (0/−1) lies 1.42 eV above the valence-band top and 0.60 eV below the conduction-band bottom.", "Counting from the valence-band top, the study from r²SCAN's energies, in HSE06's gap of 1.8 eV, has (+1/0) at 0.76 eV; (0/−1) at 1.49 eV. That puts (+1/0) 1.08 eV and (0/−1) 0.36 eV below HSE06's conduction-band bottom.", "At a charge of +1, it has 4 As at 2.46 Å, where Al had 4 As at 2.45 Å. At a charge of 0, with one unpaired electron and 93% of the atoms' spin on one Ti, it has 4 As at 2.52 Å, where Al had 4 As at 2.45 Å. At a charge of −1, with two unpaired electrons and 83% of the atoms' spin on one Ti, it has 4 As at 2.56 Å, where Al had 4 As at 2.45 Å.", "In DD-RSH-CAM some of the charge is in a band at a charge of −2, so that state is left out.", "The defect's own relaxation in DD-RSH-CAM gained 0.00 eV at +1, 0.01 eV at 0, 0.02 eV at −1 and 0.07 eV at −3.", "At a charge of −1 the defect can capture a hole from the valence-band top, which frees 1.42 eV. The atoms then move, by 1.3 amu^½ Å in mass-weighted distance, and give 0.13 eV to phonons, so the emission peaks at 1.29 eV. Of that relaxation, 0.04 eV is the correction for the cell's size, mostly for the ions' polarisation beyond it. The motion and its forces are only those within the cell. By the forces that set off that motion, the phonons' mean energy is 31 meV, and so the Huang–Rhys factor is 4.2. That makes the band 0.15 eV wide at half its height in the cold, and 0.20 eV at 300 K. The two states' parabolas cross 3.2 eV up, which is the classical barrier to capture without light. Any error in DD-RSH-CAM's gap passes into these energies. Stiff modes rule the phonons' mean energy, so the Huang–Rhys factor is a lower bound. This isn't the light of a transition within Ti's own d or f shells, which wasn't calculated. This hybrid's light, as it's calculated here, wasn't checked against measurement.", "Where Ti has a partly filled d or f shell, its levels are less sure, since its starting structures and spins come from semilocal functionals, and a hybrid too can misplace such a shell."]}, "run_times": ["HSE06 single point, with a search for lower states, in our DFT code (48 atoms): 12 s on one H200.", "HSE06 relaxation, with a search for lower states, in our DFT code (48 atoms): 17 s on one H200.", "HSE06 band edges of the host in our DFT code, 2 runs (4 atoms): 5 to 9 s each on 16 vCPUs (AMD EPYC).", "HSE06 relaxation of the host's own cell in our DFT code (4 atoms): 9 s on 8 vCPUs (AMD EPYC).", "HSE06 relaxation, with a search for lower states, in our DFT code, 5 runs (48 atoms): 201 to 552 s each on 8 vCPUs (AMD EPYC).", "DD-RSH-CAM single point, with a search for lower states, in our DFT code (48 atoms): 21 s on one H200.", "DD-RSH-CAM relaxation, with a search for lower states, in our DFT code (48 atoms): 13 s on one H100.", "DD-RSH-CAM band edges of the host in our DFT code, 2 runs (4 atoms): 5 to 10 s each on 16 vCPUs (AMD EPYC).", "DD-RSH-CAM relaxation of the host's own cell in our DFT code (4 atoms): 11 s on 8 vCPUs (AMD EPYC).", "DD-RSH-CAM relaxation, with a search for lower states, in our DFT code, 5 runs (48 atoms): 680 to 1,428 s each on 8 vCPUs (AMD EPYC, Intel Xeon).", "HSE06 single point, with a search for lower states, in our DFT code (48 atoms): 401 s on 8 vCPUs (AMD EPYC).", "DD-RSH-CAM single point, with a search for lower states, in our DFT code (48 atoms): 834 s on 8 vCPUs (Intel Xeon).", "HSE06 single point of a reference in our DFT code, 2 runs (1 to 2 atoms): 9 to 21 s each on 8 vCPUs (AMD EPYC).", "r²SCAN single point, with a search for lower states, in our DFT code, 4 runs (48 atoms): 27 to 99 s each on 8 vCPUs (AMD EPYC, Intel Xeon).", "r²SCAN single point of a reference in our DFT code, 2 runs (1 to 2 atoms): 2 to 8 s each on 8 vCPUs (AMD EPYC).", "G₀W₀ of the host in our DFT code (4 atoms): 7 s on 16 vCPUs (AMD EPYC).", "G₀W₀ of a doped supercell in our DFT code (48 atoms): 42 s on 16 vCPUs (AMD EPYC)."]}